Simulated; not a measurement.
{"formula": "Tl2MoBr4Cl2", "space_group": "C2/m", "property": "relaxed structure and formation energy", "method": {"name": "r²SCAN+U+rVV10 (U = 2.7 eV on Mo)", "program": "our DFT code", "known_error": "On oxides and halides with a U in our tests, it missed measured formation enthalpies by 0.03 eV per atom and volumes by 2% on average. Its competing phases and elements may have used any of our builds. Put on one zero, their energies agreed within 0.13 meV per atom in nine of ten, but about one magnetic run in fifty ended in another state."}, "notes": ["A learned potential took the relaxation's first steps, and DFT finished it. No distortion of lower symmetry was looked for, except any that an order of spins or orbitals brings, so the crystal may be unstable against one.", "The values with spin–orbit coupling rest on a further run, with no atom moved and the spins started along c. All the others leave it out. In our tests on six compounds, our DFT code and VASP differed by 0.01 eV per atom on average in the coupling's effect on the formation energy.", "The hull is built from a list of measured and predicted phases of these elements, in the same method. Most of those were relaxed by a learned potential and then loosely by DFT, which in a few left the potential's cell as it was.", "The energies of the metals with a U, and of O₂, F₂ and Cl₂, each have a shift that is fitted to measured formation enthalpies.", "A label such as Br1 counts that element's sites, in the structure's order.", "The formation energy is relative to hcp Tl, Mo's fitted energy, solid Br₂ and Cl₂'s fitted energy.", "Our list of phases has no other structure of this formula, so none was compared.", "Its gap is called direct or indirect in the zone of the magnetic cell, which is twice as large as the crystal's primitive cell and folds its bands.", "r²SCAN+U+rVV10 can choose the wrong magnetic order, or give one to a crystal that really has none.", "With a U, an order of the d orbitals can distort a crystal far more than it really does."], "caution": "Some of these results are doubtful; see the notes after them.", "values": {"formation_energy_eV_per_atom": -0.961, "energy_above_hull_meV_per_atom": 18, "band_gap_eV": 0.64, "gap_is_direct": false, "least_direct_gap_eV": 1.02, "density_g_per_cm3": 5.73, "volume_Å3_per_atom": 28.84, "magnetic_order": "antiferromagnetic", "kind_of_order_is_decided_in_this_method": true, "net_moment_μB_per_formula_unit": 0.0, "formation_energy_with_spin_orbit_eV_per_atom": -0.919, "band_gap_with_spin_orbit_eV": 0.62, "dimensions_of_bonding": 3, "is_polar": false, "nearest_neighbours_Å": {"Mo–Cl": 2.37, "Mo–Br": 2.53, "Tl–Cl": 3.31}, "neighbours": {"Tl": "2 Cl at 3.31 Å and 6 Br (2 at 3.45 and 4 at 3.46 Å) [2 more Br at 3.82 Å]", "Mo": "2 Cl at 2.37 Å and 4 Br (2 at 2.53 and 2 at 2.60 Å) [MoCl₂Br₄ octahedron]", "Br1": "1 Mo at 2.60 Å and 4 Tl (2 at 3.45 and 2 at 3.46 Å)", "Br2": "1 Mo at 2.53 Å and 2 Tl at 3.46 Å", "Cl": "1 Mo at 2.37 Å and 2 Tl at 3.31 Å"}, "lowest_mixture_of_other_formulas": [{"formula": "Tl2Br3", "space_group": "C2/c", "share_of_atoms": 0.556, "formation_energy_eV_per_atom": -0.826, "structure_is_from": "the Materials Project"}, {"formula": "MoCl3", "space_group": "C2/m", "share_of_atoms": 0.296, "formation_energy_eV_per_atom": -1.308, "structure_is_from": "the Materials Project"}, {"formula": "MoBr3", "space_group": "R-3", "share_of_atoms": 0.148, "formation_energy_eV_per_atom": -0.895, "structure_is_by_analogy": true}], "energy_above_that_mixture_meV_per_atom": 18}, "structure": {"cell": {"a": 10.046, "b": 10.905, "c": 6.884, "beta": 136.5}, "sites": [["Tl", "4h", 0, 0.2639, 0.5], ["Mo", "2a", 0, 0, 0], ["Br", "4g", 0, 0.2382, 0], ["Br", "4i", 0.2005, 0, 0.9039], ["Cl", "4i", 0.288, 0, 0.4916]], "relaxed_in": "r²SCAN+U+rVV10 (U = 2.7 eV on Mo)", "before_relaxation": {"source": "a calculated one from the Alexandria database", "space_group": "C2/m", "cell": {"a": 12.418, "b": 7.513, "c": 7.621, "beta": 127.31}, "sites": [["Tl", "4i", 0.2493, 0, 0.7418], ["Mo", "2a", 0, 0, 0], ["Br", "8j", 0.034, 0.2407, 0.7985], ["Cl", "4i", 0.236, 0, 0.2926]]}}, "notes_on_the_results": {"notes": ["Through its 6 Br and 2 Cl, Tl shares edges with 6 Tl and 4 Mo, and corners with 4 Tl. Through its 4 Br and 2 Cl, Mo shares edges with 8 Tl.", "Occupations of the d shells' natural orbitals, out of 1 for each spin, with U = 2.7 eV on Mo: Mo, majority 0.99 × 2, 0.49, 0.43, 0.33 and minority 0.41, 0.38, 0.20, 0.14 × 2.", "The electrons with a U may settle in several states, and this is the lowest that a search found in this cell. The orbitals with a U have less symmetry than the starting structure, and the atoms were free to follow.", "The gap in r²SCAN+U+rVV10 may be too narrow, but a U on Mo or W can also open a gap in a crystal that is really a metal."]}, "run_times": {"relaxation_and_ground_state": ["The learned potential PET-MAD, first guess at the structure, which DFT may not use (9 atoms): 13 s on 4 vCPUs (AMD EPYC).", "Our DFT code, r²SCAN+U+rVV10 single point, 5 runs (9 atoms): from 16 s (72 k-points, light settings) to 27 s (80 k-points, light settings) on 4 vCPUs (Intel Xeon), summing to 1.8 min.", "Our DFT code, r²SCAN+U+rVV10 single point, 27 runs (spin-polarised): from 4 s (9 atoms, 80 k-points, light settings) to 24 s (9 atoms, 48 k-points) on 16 vCPUs, summing to 4.6 min.", "Our DFT code, r²SCAN+U+rVV10 search for the lowest filling of the orbitals, 3 runs (spin-polarised, light settings): from 2.0 min (18 atoms, 9 k-points) to 4.2 min (9 atoms, 12 k-points) on 4 vCPUs (Intel Xeon), summing to 9.8 min.", "Our DFT code, r²SCAN+U+rVV10 relaxation, 9 runs (spin-polarised): from 9 s (9 atoms, 144 k-points, 2 steps) to 63 s (18 atoms, 72 k-points, 9 steps) on 16 vCPUs, summing to 4.4 min.", "Our DFT code, r²SCAN+U+rVV10 single point with band energies, 3 runs (18 atoms, spin-polarised): from 13 s (24 k-points, bands at 12 k-points) to 98 s (72 k-points, bands at 66 k-points) on 16 vCPUs, summing to 2.5 min.", "Our DFT code, r²SCAN+U+rVV10+SOC single point with band energies (18 atoms, 24 k-points, bands at 12 k-points): 24 s on 16 vCPUs (AMD EPYC).", "Together these used 4.0 vCPU-hours."]}}